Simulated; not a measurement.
{"material": "amorphous Si₅₄B₂₇Zn₁₄Ca₅ oxide", "nominal_atomic_percent": {"B": 10.09, "Ca": 1.87, "O": 62.62, "Si": 20.19, "Zn": 5.23}, "how_its_cells_were_made": "The learned potential PET-MAD-S 1.6 cooled 6 melts of about 99 atoms (starting temperature 3800 to 4500 K) at 100 to 120 K/ps, with its pressure corrected to DFT's, to 45% of their starting temperature, and then to 300 K in a few ps. VASP, in r²SCAN+rVV10 without spin, then relaxed each glass's atoms and volume at 0 K. Springs kept the hot anions from pairing. So fast a quench leaves more disorder than a real glass has, and the composition may really crystallise or unmix.", "cell": "Number 5 of 6. One cell's values scatter about the glass's.", "atoms_in_the_cell": {"B": 10, "Ca": 2, "O": 62, "Si": 20, "Zn": 5}, "structure": {"method": "A learned potential's quench, last relaxed in r²SCAN+rVV10 by our DFT code.", "cubic_cell_side_angstrom": 11.454, "positions_angstrom": {"B": [[10.04, 6.75, 3.68], [1.77, 2.24, 9.67], [3.12, 10.96, 0.82], [5.11, 0.48, 6.75], [5.07, 10.17, 2.2], [5.03, 2.81, 7.62], [8.58, 4.86, 4.54], [9.18, 11.04, 4.48], [1.22, 8.69, 5.78], [10.44, 8.84, 4.73]], "Ca": [[2.12, 4.35, 7.44], [9.56, 4.8, 7.75]], "O": [[7.48, 0.91, 9.82], [8.76, 10.29, 10.86], [7.05, 4.38, 0.68], [5.5, 6.35, 1.53], [5.94, 2.7, 8.6], [7.75, 9.64, 1.75], [10.38, 9.75, 1.38], [4.65, 1.8, 6.8], [6.28, 8.92, 7.11], [9.75, 4.99, 0.27], [7.83, 11.25, 4.16], [1.16, 1.56, 10.68], [2.76, 0.76, 1.17], [10.22, 0.31, 3.67], [7.62, 4.34, 3.63], [3.42, 5.7, 5.69], [9.67, 2.76, 2.66], [0.18, 9.46, 5.11], [3.63, 6.86, 3.29], [0.9, 1.45, 5.93], [5.61, 0.01, 5.58], [8.81, 6.08, 9.57], [0.23, 1.31, 1.73], [10.25, 7.61, 11.34], [2.04, 3.23, 1.01], [0.01, 3.63, 7.25], [9.4, 9.57, 4.3], [5.0, 11.14, 7.84], [9.57, 11.36, 5.85], [2.21, 10.13, 0.21], [6.56, 9.89, 9.51], [5.28, 3.9, 2.56], [10.18, 7.33, 2.47], [5.22, 8.83, 2.54], [2.63, 3.32, 9.9], [5.51, 11.14, 3.03], [6.95, 7.82, 4.74], [8.78, 10.67, 8.29], [1.65, 7.96, 10.31], [11.37, 5.9, 9.74], [2.1, 5.53, 11.13], [4.27, 8.79, 8.89], [7.94, 1.49, 7.3], [4.37, 10.48, 1.08], [9.11, 0.54, 1.34], [5.81, 6.33, 6.63], [4.38, 4.34, 0.18], [0.96, 8.11, 1.38], [4.37, 8.15, 5.5], [6.4, 1.99, 3.97], [1.81, 7.74, 4.97], [10.51, 1.19, 7.88], [8.4, 3.34, 9.13], [10.36, 7.47, 4.81], [4.44, 4.08, 7.42], [1.58, 1.98, 8.36], [3.47, 7.84, 0.82], [2.19, 6.27, 8.49], [5.51, 4.14, 5.13], [1.49, 9.0, 7.02], [8.58, 4.79, 5.83], [9.55, 5.49, 3.7]], "Si": [[2.82, 4.11, 11.35], [1.48, 1.7, 0.83], [5.47, 9.64, 8.34], [1.46, 6.38, 9.91], [6.35, 0.4, 4.2], [9.19, 0.43, 7.32], [6.22, 3.56, 3.82], [7.88, 10.78, 9.64], [10.0, 6.17, 10.65], [5.58, 4.75, 1.2], [2.11, 8.52, 0.32], [0.3, 2.04, 7.29], [7.45, 2.12, 8.75], [3.3, 7.14, 4.84], [5.94, 7.85, 5.96], [10.14, 1.31, 2.33], [4.46, 7.47, 2.03], [4.88, 5.11, 6.21], [8.93, 10.41, 1.01], [10.8, 8.21, 1.27]], "Zn": [[8.97, 4.3, 1.87], [0.1, 0.04, 5.13], [2.69, 8.22, 8.19], [7.52, 8.95, 3.42], [7.98, 4.56, 10.53]]}}, "density": {"method": "The volume that VASP's r²SCAN+rVV10 gave after the learned potential's quench.", "known_error": "It was 4% from the measured density (root mean square) in 45 oxide glasses and dense films.", "g_per_cm3": 2.29}, "thermal_conductivity": {"method": "Calculated by the harmonic theory of Allen and Feldman, in r²SCAN+rVV10 without spin, by our plane-wave PAW DFT code. That relaxed the cell's atoms again at its volume, to 0.003 eV/Å, and found its force constants by perturbation theory, at 500 eV and Γ. They were interpolated to 4×4×4 wavevectors, with the long-ranged forces of the Born charges. A mode's diffusivity sums its couplings to the others by the heat flux, and we gave that sum's delta function a Gaussian's standard deviation of 1.5 meV, which is four spacings of the lower half of the modes. The modes have Bose–Einstein statistics, and the structure is frozen at every temperature. Anharmonicity, the long free paths of sound waves, any electrons' heat and a film's interfaces are left out.", "known_error": "It usually reads low, and it failed its check on films. For about 55 bulk oxide glasses at room temperature, it gave a median 0.8 of the measured value, and 0.65 to 1.1 for eight in ten. About a quarter of those were measured as diffusivities, which we multiplied by our own heat capacities. For 19 oxide and nitride films the median was 0.8 too, but that range was 0.5 to 1.6, and it predicted the changes between one laboratory's films no better than assuming none. In–Zn and In–Ga–Zn oxides read 0.45 to 0.75, and no oxide of Hf or Zr could be checked. Other temperatures are nearly unchecked, and the cold values can be much lower still, as Si₃N₄'s was at 100 K.", "at_300_k_w_per_m_k": 0.664, "along_x_y_and_z_at_300_k_w_per_m_k": [0.643, 0.804, 0.544], "by_temperature_w_per_m_k": {"100 K": 0.358, "150 K": 0.476, "200 K": 0.558, "250 K": 0.618, "300 K": 0.664, "400 K": 0.728, "500 K": 0.77, "600 K": 0.798}}, "dielectric_response": {"method": "Perturbation theory in r²SCAN+rVV10 by our DFT code, on a shifted 2×2×2 mesh, with the ions' part from the harmonic modes at Γ. One soft mode can dominate that part in a cell.", "known_error": "These weren't themselves checked against measurements. In 356 oxide cells both constants were a median 2% above those of a method in VASP, whose static constant erred by about 25% against measured oxides. That one was 1.6 to 1.8 times too high for five of nine films with much La or Zr, and only 0.4 to 0.6 of the four highest measured constants, those of Nb₂O₅, SrTa₂O₆, LaLuO₃ and a bismuth borate.", "electronic_dielectric_constant": 2.19, "static_dielectric_constant": 4.34, "mean_born_charges_e": {"B": 2.24, "Ca": 2.3, "O": -1.61, "Si": 3.16, "Zn": 1.93}}, "run_times": ["r²SCAN+rVV10 relaxation, perturbation theory with a field and Allen–Feldman sums in our DFT code (99 atoms): 537 s on 16 vCPUs (AMD EPYC)."]}